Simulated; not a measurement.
{"formula": "Y6Cu5Zn", "space_group": "Cmmm", "property": "Bader charges", "method": {"name": "r²SCAN, with Bader's analysis of the density", "program": "our DFT code", "known_error": "In our tests on over 100 crystals, our DFT code's and VASP's mean charges of an element differed by 0.01 e in the median, and by about 0.3 e at most, in perchlorates, where our DFT code's match a calculation with all the electrons."}, "notes": ["A Bader charge is not an oxidation state: in a salt it's usually smaller, and in an alloy it also counts how the atoms share the space.", "Our own script averages the atoms' charges, and gives any maximum of the density on a bond between two like atoms of a non-metal or metalloid to those atoms.", "Electrons between the atoms, as in an electride, count as an atom's unless the density has a maximum there."], "values": {"mean_charges_e": {"Y": 1.5, "Cu": -1.52, "Zn": -1.39}, "mean_basin_volumes_Å3": {"Y": 16.9, "Cu": 25.2, "Zn": 25.6}}, "structure": {"cell": {"a": 4.922, "b": 14.76, "c": 6.956}, "sites": [["Y", "4k", 0, 0, 0.2452], ["Y", "8n", 0, 0.3314, 0.2481], ["Cu", "2b", 0.5, 0, 0], ["Cu", "4i", 0, 0.1665, 0], ["Cu", "4j", 0, 0.162, 0.5], ["Zn", "2c", 0.5, 0, 0.5]], "relaxed_in": "r²SCAN", "starting_structure": "a calculated one from the Alexandria database"}, "ground_state": {"method": "r²SCAN", "program": "our DFT code", "energy_above_hull_meV_per_atom": 19, "magnetic_order": "none"}, "run_times": {"this_property": ["Our DFT code, r²SCAN single point with Bader charges (12 atoms, 360 k-points): 15 s on 16 vCPUs (AMD EPYC)."]}}